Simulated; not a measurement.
{"formula": "Cs2AgBiCl6", "space_group": "Fm-3m", "property": "an insulator's gap by self-consistent GW, with excitons in the screening", "method": {"name": "QSGW with the vertex, starting from the crystal as relaxed in r²SCAN+rVV10", "program": "VASP 6.6.1; our DFT code", "as_run": ["QSGW with the vertex, by VASP on top of our DFT code's G₀W₀, on the structure that r²SCAN+rVV10 relaxed in our DFT code, without spin–orbit coupling or phonons. Starting from HSE06, the levels and orbitals are iterated in both G and the screening, first plainly and then with the attraction between electrons and holes in the screening."], "by_quantity": ["band gap, least direct gap: QSGW with the vertex"], "in_general": "Quasiparticle self-consistent GW, with a vertex that adds the attraction between electrons and holes to its screening, and so removes most of plain QSGW's excess. A like method missed measured gaps by 0.3 eV on average over 101 crystals (Großmann and colleagues, 2025). Spin–orbit coupling and phonons, which both narrow gaps, are left out. Our DFT code calculates the first step and VASP the further cycles. Our own scripts extrapolate the first step in plane waves and k-points, add the cycles' change, corrected for their coarse mesh, and interpolate onto denser bands.", "caveats": ["The vertex's step is from 4 k-points, with 38 filled bands and 65 empty ones. The numerical error is about ±0.34 eV, its largest part from the vertex's bands and cycles."]}, "notes": ["QSGW with the vertex, by VASP on top of our DFT code's G₀W₀, on the structure that r²SCAN+rVV10 relaxed in our DFT code, without spin–orbit coupling or phonons. Starting from HSE06, the levels and orbitals are iterated in both G and the screening, first plainly and then with the attraction between electrons and holes in the screening.", "The attraction between electrons and holes makes the electrons screen more strongly, and that is what narrows the gap.", "Spin–orbit coupling on Bi can narrow the gap by tenths of an eV or more where its p or d states form a band edge, above all a degenerate one."], "values": {"band_gap_by_QSGW_with_the_vertex_in_eV": 3.88, "least_direct_gap_by_QSGW_with_the_vertex_in_eV": 4.99}, "structure": {"cell": {"a": 10.719}, "sites": [["Cs", "8c", 0.25, 0.25, 0.25], ["Ag", "4a", 0, 0, 0], ["Bi", "4b", 0.5, 0.5, 0.5], ["Cl", "24e", 0.2486, 0, 0]], "relaxed_in": "r²SCAN+rVV10", "starting_structure": "a measured one from the Crystallography Open Database"}, "notes_on_the_results": {"notes": ["Band gap by QSGW with the vertex: 3.88 eV, indirect, from X to L. The least direct gap is 4.99 eV, at a point near k = (0.78, 0.44, 0.22). Here k is in the reciprocal axes of the conventional cell.", "Between the two edge states HSE06 gives a gap of 2.76 eV, one step of GW from it gives 3.67, QSGW gives 4.35 and QSGW with the vertex gives 3.88."], "on_the_method": {"uncertainty_of_the_calculation": {"band gap": "0.34 eV"}}}, "run_times": {"this_calculation": ["Our DFT code, G₀W₀@HSE06 quasiparticle energies with their ground state, 2 runs (10 atoms, 746 bands, 100 eV screening cutoff): 8.7 min (2×2×2 k-mesh) and 16 min (16 k-points) on 4 vCPUs.", "Our DFT code, G₀W₀@r²SCAN quasiparticle energies with their ground state, 3 runs (10 atoms, 1 k-point): from 25 s (746 bands, 100 eV screening cutoff) to 2.0 min (1,533 bands, 165 eV screening cutoff) on 4 vCPUs, summing to 2.9 min.", "Our DFT code, G₀W₀@r²SCAN quasiparticle energies with their ground state (10 atoms, 1 k-point, 2,982 bands, 260 eV screening cutoff): 3.2 min on 16 vCPUs (Intel Xeon).", "Our DFT code, r²SCAN+rVV10 single point with band energies (10 atoms, 3×3×3 k-mesh, bands at 1 k-point): 6 s on 4 vCPUs (AMD EPYC)."]}}